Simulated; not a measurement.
{"formula": "Cu3VS4", "space_group": "P-43m", "property": "second-order optical susceptibility", "method": {"name": "r²SCAN perturbation theory to third order, for the electrons at low frequency with the ions held", "program": "The DFT code, with our own scripts for the figures over directions", "known_error": "In our tests on CdTe, ZnGeP₂, GaAs and ZnO, whose gaps in r²SCAN are under 1.5 eV, the largest entries were 1.2, 1.2, 1.35 and 3.2 times those measured with infrared light (ZnO's by Zu et al., arXiv:2304.14532), and a smaller entry was far rougher."}, "notes": ["The response has local fields but no excitons, and keeps r²SCAN's own gap, which is about 1.4 eV on its k-mesh, though a mesh can miss the band edges.", "d is half of χ⁽²⁾, in Voigt's notation with x, y and z along a, b and c. Symmetry, and Kleinman's at low frequency, gives the entries that aren't listed, and all change sign in the inverted crystal.", "A powder's d is Kurtz and Perry's root mean square over orientations, which ignores phase matching. The largest d is a size, without its sign.", "Miller's ratio is the powder's d over the cube of the mean linear susceptibility.", "Copper's filled 3d levels lie too high in r²SCAN, which often makes the gap far too narrow, so the electrons' response may be several times too large.", "A direction in square brackets is a lattice vector's.", "The remaining notes are on the crystal's structure and ground state.", "r²SCAN puts Cu's and Ag's filled d levels too high, so such a compound's gap is typically 0.6 to 1.1 eV too narrow, and can close."], "structure": {"cell": {"a": 5.375}, "sites": [["Cu", "3c", 0, 0.5, 0.5], ["V", "1b", 0.5, 0.5, 0.5], ["S", "4e", 0.2632, 0.2632, 0.2632]], "relaxed_in": "r²SCAN", "starting_structure": "a measured one from the Crystallography Open Database"}, "values": {"powder_d_pm_per_V": 3.16, "largest_d_with_pump_and_harmonic_polarised_alike_pm_per_V": 4.32, "light_polarised_for_that_d": "along [111]", "d_pm_per_V": {"d14": -3.74}, "refractive_index": 2.615, "miller_ratio_pm_per_V": 0.016}, "ground_state": {"method": "r²SCAN", "program": "dft", "energy_above_hull_meV_per_atom": 0, "magnetic_order": "none"}, "run_times": {"this_property": ["r²SCAN DFPT Raman tensors and χ⁽²⁾ with their ground state (8 atoms, 5×5×5 k-mesh, further k-points of its own for the field's response): 27 s on 16 vCPUs (AMD EPYC)."]}}